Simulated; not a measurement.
{"material": "AlN with Y on 8.33% of the cation sites, with the dopants filling whole columns along c, stress-free", "wanted": "its permittivity, stiffness and piezoelectric constants", "series": ["AlN with 4 Y on cation sites, in a cell of 48 formula units, stress-free: the dopants' arrangement changes", "AlN with 4 X on cation sites, in a cell of 48 formula units, with the dopants filling whole columns along c, stress-free: the element X changes", "AlN with n Y on cation sites, in a cell of 48 formula units, with the dopants filling whole columns along c, stress-free: the number n changes"], "method": "Plane-wave PAW DFT in our DFT code, at 0 K, in a neutral periodic cell of 48 formula units, Al44Y4N48, with a smooth cutoff centred at 570 eV (510 in HSE06). Structures were searched with the learned potential PET-MAD, and relaxed on the forces of r²SCAN+rVV10. The cell's a and c are relaxed, and it keeps its hexagonal shape. Values in r²SCAN, PBEsol, LDA and HSE06 are each relaxed again in that functional, on its own lattice. Gaps are between the last filled and the first empty level on four k-points that include Γ, after a search for lower electronic states. Optical permittivities and Born charges are by perturbation theory, on k-points that our DFT code refines. The ions' harmonic response, the stiffness and the Berry phases are by finite differences on the k-point (¼, ¼, ¼), and in HSE06 on those four points.", "definitions": "Permittivities are relative and at fixed strain, stiffnesses are at fixed field, and piezoelectric constants are the proper ones. All are those of one domain, with no part from moving walls, hopping defects or a change of phase. Axis 3 is c, from a cation to the anion that it bonds along c, and the tensors are averaged about it. d33f = e33/C33 and e31f = e31 − e33·C13/C33 are a clamped film's, kt² = e33²/(e33² + ε₀·ε33·C33), and the sound speed is the longitudinal one at open circuit. The effective polar frequency is that at which one vibration with all the Born charges' strength would give the ions' part of the permittivity. The shifts are means along axis 3, for a field or a strain along it, and linearity is tested only there. Coordinations are Hoppe's effective ones.", "known_errors": ["Mean errors of r²SCAN+rVV10 against measurements at room temperature, with marks that were set beforehand: undoped wurtzites' stiffness, 5% on 15 values (mark 10%); undoped wurtzites' piezoelectric constants, 17% on 6 values (mark 20%); undoped wurtzites' static permittivity, 8% on 5 values (mark 15%); AlScN's stiffness, 5% on 14 values (mark 10%) and 8% on 6 changes with doping (mark 50%); AlScN's piezoelectric constants e, 10% on 11 values (mark 20%) and 22% on 2 changes with doping (mark 50%); AlScN's piezoelectric constants d, 13% on 7 values (mark 30%); d33 in wurtzite alloys other than AlScN, 57% on 4 values (mark 30%), which misses; their gain in d33, 37% on 6 changes with doping (mark 50%); AlN alloys' coupling, 36% on 7 values (mark 30%) and 65% on 2 changes with doping (mark 50%), which misses; AlN alloys' sound speed, 6% on 5 values (mark 7%) and 20% on 3 changes with doping (mark 50%); AlN alloys' static permittivity, 19% on 8 values (mark 20%); wurtzites' optical permittivity, 12% on 11 values (mark 10%) and 37% on 5 changes with doping (mark 50%), which misses.", "For AlN and its alloys alone, the sizes were off by these amounts: static permittivity −35 to +15% (9 values); constants e −13 to +24% (14 values); constants d −22 to +28% (9 values); coupling −4 to +94% (7 values); stiffness −16 to +14% (19 values); optical permittivity −6 to −3% (3 values).", "Most alloys' measured values are films' or resonators', and laboratories differ by up to about half, so that error may not all be the method's. Strained films, GaN's piezoelectric constants and hosts other than AlN, GaN and ZnO weren't checked against measurements.", "Against denser k-meshes, in three alloys, the semilocal permittivities, stiffnesses and e33 moved by 0.2% at most, and the shears' e by under 2%.", "In 8 polar cells VASP, along our DFT code's patterns of shifts, differed on average by 12.6% in the ions' part of ε33, 1.2% in e33 and 0.3% in C33.", "In 12 nitride alloys, the standard deviation between two or three quasi-random arrangements was 0 to 8% in e33, 1 to 12% in d33f and 0 to 5% in ε33."], "phases": {"wurtzite": {"static_permittivity_33": {"r²SCAN+rVV10": 9.88, "r²SCAN": 9.92, "PBEsol": 10.6, "LDA": 10.32, "HSE06": 9.89}, "static_permittivity_11": {"r²SCAN+rVV10": 8.55, "r²SCAN": 8.57, "PBEsol": 9.07, "LDA": 8.87, "HSE06": 8.45}, "optical_permittivity_33": {"r²SCAN+rVV10": 4.57, "r²SCAN": 4.55, "PBEsol": 4.98, "LDA": 4.89, "HSE06": 4.46}, "optical_permittivity_11": {"r²SCAN+rVV10": 4.48, "r²SCAN": 4.46, "PBEsol": 4.87, "LDA": 4.79, "HSE06": 4.37}, "e33_C_per_m2": {"r²SCAN+rVV10": 1.53, "r²SCAN": 1.48, "PBEsol": 1.64, "LDA": 1.69, "HSE06": 1.57}, "e31_C_per_m2": {"r²SCAN+rVV10": -0.62, "r²SCAN": -0.6, "PBEsol": -0.66, "LDA": -0.68, "HSE06": -0.63}, "e15_C_per_m2": {"r²SCAN+rVV10": -0.38, "r²SCAN": -0.36, "PBEsol": -0.4, "LDA": -0.42, "HSE06": -0.38}, "d33_pm_per_V": {"r²SCAN+rVV10": 5.8, "r²SCAN": 5.6, "PBEsol": 7.0, "LDA": 7.0, "HSE06": 6.1}, "d31_pm_per_V": {"r²SCAN+rVV10": -2.5, "r²SCAN": -2.4, "PBEsol": -3.0, "LDA": -3.0, "HSE06": -2.6}, "d15_pm_per_V": {"r²SCAN+rVV10": -3.5, "r²SCAN": -3.3, "PBEsol": -4.0, "LDA": -4.1, "HSE06": -3.4}, "d33f_pm_per_V": {"r²SCAN+rVV10": 4.29, "r²SCAN": 4.18, "PBEsol": 5.03, "LDA": 4.96, "HSE06": 4.46}, "e31f_C_per_m2": {"r²SCAN+rVV10": -1.09, "r²SCAN": -1.04, "PBEsol": -1.21, "LDA": -1.26, "HSE06": -1.12}, "thickness_coupling_kt2_percent": {"r²SCAN+rVV10": 7.0, "r²SCAN": 6.6, "PBEsol": 8.1, "LDA": 8.4, "HSE06": 7.4}, "C33_GPa": {"r²SCAN+rVV10": 356, "r²SCAN": 355, "PBEsol": 325, "LDA": 341, "HSE06": 351}, "C11_GPa": {"r²SCAN+rVV10": 361, "r²SCAN": 360, "PBEsol": 337, "LDA": 352, "HSE06": 361}, "C12_GPa": {"r²SCAN+rVV10": 143, "r²SCAN": 140, "PBEsol": 138, "LDA": 146, "HSE06": 142}, "C13_GPa": {"r²SCAN+rVV10": 109, "r²SCAN": 107, "PBEsol": 109, "LDA": 115, "HSE06": 111}, "C44_GPa": {"r²SCAN+rVV10": 108, "r²SCAN": 109, "PBEsol": 99, "LDA": 103, "HSE06": 109}, "sound_speed_along_c_km_per_s": {"r²SCAN+rVV10": 10.43, "r²SCAN": 10.41, "PBEsol": 10.05, "LDA": 10.2, "HSE06": 10.38}, "gap_eV": {"r²SCAN+rVV10": 4.48, "r²SCAN": 4.5, "PBEsol": 3.79, "LDA": 4.0, "HSE06": 5.23}, "lattice_constants_A": {"r²SCAN+rVV10": [3.161, 5.028], "r²SCAN": [3.165, 5.035], "PBEsol": [3.17, 5.032], "LDA": [3.145, 4.992], "HSE06": [3.163, 5.021]}, "what_explains_them_in_r²SCAN+rVV10": {"c_over_a": 1.59, "mean_u": 0.3837, "least_and_most_buckling_of_a_column_A": [0.2, 0.68], "volume_per_cation_site_A3": 21.76, "density_g_per_cm3": 3.522, "by_element": {"Al": {"coordination": 4.0, "bond_A": 1.897, "bader_charge_e": 2.5, "born_charge_11_33_e": [2.56, 2.65], "shift_against_N_pm_per_MV_per_cm": 0.21, "shift_against_N_pm_per_percent_of_strain": 0.91}, "Y": {"coordination": 4.2, "bond_A": 2.228, "bader_charge_e": 2.0, "born_charge_11_33_e": [3.31, 3.52], "shift_against_N_pm_per_MV_per_cm": 0.39, "shift_against_N_pm_per_percent_of_strain": 1.75}, "N": {"coordination": 3.8, "bond_A": 1.903, "bader_charge_e": -2.45, "born_charge_11_33_e": [-2.62, -2.72]}}, "effective_polar_frequency_11_33_per_cm": [634, 576], "ions'_part_of_the_permittivity_33": {"linear": 5.31, "between fields of ±1 MV/cm": 5.3}, "with_the_ions_clamped": {"e33_C_per_m2": -0.46, "C33_GPa": 449}, "ions'_part_of_e33_C_per_m2": {"linear": 1.99, "between strains of ±0.5%": 1.99}}}}, "changes": {"from": "AlN with Y on 8.33% of the cation sites, stress-free", "the wurtzite phase's static permittivity along c": {"r²SCAN+rVV10": -0.38, "r²SCAN": -0.37, "PBEsol": -0.36, "LDA": -0.37, "HSE06": -0.35, "methods_agree_on_the_sign": "yes"}, "the wurtzite phase's e33, in C/m²": {"r²SCAN+rVV10": -0.18, "r²SCAN": -0.18, "PBEsol": -0.16, "LDA": -0.18, "HSE06": -0.17, "methods_agree_on_the_sign": "yes"}, "the wurtzite phase's d33 with its plane clamped, in pm/V": {"r²SCAN+rVV10": -0.91, "r²SCAN": -0.87, "PBEsol": -0.96, "LDA": -0.98, "HSE06": -0.89, "methods_agree_on_the_sign": "yes"}, "the wurtzite phase's thickness coupling kt², in %": {"r²SCAN+rVV10": -1.9, "r²SCAN": -1.8, "PBEsol": -1.9, "LDA": -2.1, "HSE06": -1.9, "methods_agree_on_the_sign": "yes"}, "the wurtzite phase's C33, in GPa": {"r²SCAN+rVV10": 27, "r²SCAN": 27, "PBEsol": 24, "LDA": 26, "HSE06": 26, "methods_agree_on_the_sign": "yes"}}, "r²SCAN+rVV10_structure_of_the_wurtzite_phase": {"cell_A": [[9.484, 0.0, 0.0], [0.0, 10.952, 0.0], [0.0, 0.0, 10.056]], "fractional_positions": {"Al": "0.9960 0.0001 0.0002; 0.1635 0.2597 0.0000; 0.0035 0.1673 0.2495; 0.1654 0.4203 0.2498; 0.9960 0.0001 0.5002; 0.1635 0.2597 0.5000; 0.0035 0.1673 0.7495; 0.1654 0.4203 0.7498; 0.9965 0.4993 0.9995; 0.1609 0.7430 0.9998; 0.0040 0.6666 0.2502; 0.1588 0.9121 0.2527; 0.9965 0.4993 0.4995; 0.1609 0.7430 0.4998; 0.0040 0.6666 0.7502; 0.1588 0.9121 0.7527; 0.5022 0.2566 0.0000; 0.3299 0.1760 0.2536; 0.4978 0.4101 0.2500; 0.5022 0.2566 0.5000; 0.3299 0.1760 0.7536; 0.4978 0.4101 0.7500; 0.3337 0.5008 0.9985; 0.4983 0.7474 0.0019; 0.3272 0.6678 0.2487; 0.5017 0.9193 0.2519; 0.3337 0.5008 0.4985; 0.4983 0.7474 0.5019; 0.3272 0.6678 0.7487; 0.5017 0.9193 0.7519; 0.6728 0.9989 0.9987; 0.8346 0.2464 0.9998; 0.6663 0.1659 0.2485; 0.8364 0.4070 0.2500; 0.6728 0.9989 0.4987; 0.8346 0.2464 0.4998; 0.6663 0.1659 0.7485; 0.8364 0.4070 0.7500; 0.6701 0.4907 0.0036; 0.8412 0.7546 0.0027; 0.8391 0.9236 0.2498; 0.6701 0.4907 0.5036; 0.8412 0.7546 0.5028; 0.8391 0.9236 0.7498", "Y": "0.3328 0.0011 0.9953; 0.3328 0.0011 0.4953; 0.6672 0.6656 0.2454; 0.6672 0.6656 0.7454", "N": "0.0035 0.0048 0.1891; 0.1645 0.2554 0.1898; 0.0032 0.1666 0.4403; 0.1639 0.4233 0.4400; 0.0035 0.0048 0.6891; 0.1645 0.2554 0.6898; 0.0032 0.1666 0.9403; 0.1639 0.4233 0.9400; 0.9968 0.5000 0.1904; 0.1654 0.7476 0.1888; 0.9965 0.6619 0.4391; 0.1424 0.9022 0.4380; 0.9968 0.5000 0.6904; 0.1654 0.7476 0.6888; 0.9965 0.6619 0.9391; 0.1424 0.9022 0.9380; 0.3288 0.0046 0.2256; 0.4986 0.2462 0.1892; 0.3320 0.1944 0.4383; 0.5013 0.4205 0.4392; 0.3288 0.0046 0.7256; 0.4986 0.2462 0.6892; 0.3320 0.1944 0.9383; 0.5013 0.4205 0.9392; 0.3346 0.5002 0.1901; 0.4750 0.7628 0.1845; 0.3321 0.6664 0.4386; 0.5250 0.9039 0.4345; 0.3346 0.5002 0.6901; 0.4750 0.7628 0.6845; 0.3321 0.6664 0.9386; 0.5250 0.9039 0.9345; 0.6679 0.0003 0.1886; 0.8361 0.2434 0.1900; 0.6653 0.1664 0.4401; 0.8355 0.4113 0.4398; 0.6679 0.0003 0.6886; 0.8361 0.2434 0.6900; 0.6653 0.1664 0.9401; 0.8355 0.4113 0.9398; 0.6680 0.4722 0.1883; 0.8576 0.7645 0.1880; 0.6713 0.6621 0.4756; 0.8346 0.9191 0.4388; 0.6680 0.4722 0.6883; 0.8576 0.7645 0.6880; 0.6713 0.6621 0.9756; 0.8346 0.9191 0.9388"}}, "run_times": ["one phase's search with PET-MAD, and its r²SCAN+rVV10 relaxations in our DFT code, 2 runs (96 atoms): 87 to 149 s each on 8 vCPUs (AMD EPYC).", "r²SCAN+rVV10 relaxations and responses to fields and strains, for 1 phase, in our DFT code (96 atoms): 491 s on 16 vCPUs (AMD EPYC).", "the phases relaxed again in r²SCAN, in our DFT code, with steps from PET-MAD (96 atoms): 69 s on 8 vCPUs (AMD EPYC 9755).", "r²SCAN relaxations and responses to fields and strains, for 1 phase, in our DFT code (96 atoms): 656 s on 16 vCPUs (Intel Xeon 6975P-C).", "the phases relaxed again in PBEsol, in our DFT code, with steps from PET-MAD (96 atoms): 26 s on 8 vCPUs (AMD EPYC).", "PBEsol relaxations and responses to fields and strains, for 1 phase, in our DFT code (96 atoms): 396 s on 16 vCPUs (Intel Xeon 6975P-C).", "the phases relaxed again in LDA, in our DFT code, with steps from PET-MAD (96 atoms): 54 s on 8 vCPUs (AMD EPYC 9755).", "LDA relaxations and responses to fields and strains, for 1 phase, in our DFT code (96 atoms): 261 s on 16 vCPUs (AMD EPYC).", "HSE06 relaxations and responses to fields and strains, for 1 phase, in our DFT code (96 atoms): 109 s on one H100."]}